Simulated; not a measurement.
{"formula": "Cu6MnWSe8", "space_group": "P-4m2", "property": "orbital make-up of the electronic states", "method": {"name": "r²SCAN, with Löwdin's projections of the states", "program": "our DFT code", "known_error": "In our tests on 61 crystals, our DFT code and VASP agreed within 0.05 eV on a centre and 1 point on a share nine times in ten, but another choice of orbitals often changes a share by 10 to 60% of itself, and typically moves a centre by 0.1 eV, or by 0.3 for an early metal's d and 0.7 for a metal's p."}, "notes": ["Our DFT code projects the states on free atoms' orbitals, made orthogonal by Löwdin's method, and our own script averages over energy, so counts and shares are approximate.", "A shell's centre is the mean energy of the middle 80% of its filled states, over all its element's atoms, and its marks are the means around their 10% and 90% points. Its count includes its share of the bonds, so a formally empty shell has one too.", "Energies are from the Fermi level, and states are counted down to −12 eV, or −17 for W 5d and Se 4p. A shell may have gaps between its marks, so its centre is a mean and needn't be a level. Weight in a distant band can pull a mark far out, and the centre too.", "Densities of states are of both spins, and are converged to about 5%, except beside narrow peaks and in dips. Those at the Fermi level are averaged over about 0.1 eV, so beside a steep edge they take in its tail.", "The rest of the states lies in shells that aren't named, such as most elements' outer s, or in no orbital, as between the atoms. Most metals' empty p shells aren't projected on, so their neighbours' counts and shares take in part of that weight.", "These states are calculated without spin–orbit coupling, which would split Se 4p and W 5d.", "The remaining notes are on the crystal's structure and ground state.", "Without a U, r²SCAN can turn an insulating sulfide or selenide with moments into a metal, as r²SCAN did GaV₄S₈ in our tests, though most such metals had no gap in HSE06 either.", "r²SCAN can give a metal moments that are too large, or that the real one lacks, and can choose the wrong order."], "caution": "The crystal's structure or ground state is in some doubt; see the notes after the results.", "structure": {"cell": {"a": 7.9, "c": 5.591}, "sites": [["Cu", "1a", 0, 0, 0], ["Cu", "1b", 0.5, 0.5, 0], ["Cu", "4i", 0.2507, 0.2507, 0.5], ["Mn", "1c", 0.5, 0.5, 0.5], ["W", "1d", 0, 0, 0.5], ["Se", "4j", 0.2479, 0, 0.2531], ["Se", "4k", 0.2493, 0.5, 0.2505]], "relaxed_in": "r²SCAN", "starting_structure": "a calculated one, made by putting other elements into a structure from the Materials Project or the Crystallography Open Database and relaxing it with the learned potential PET-OMat"}, "values": {"filled_shells": {"Cu 3d": {"electrons_per_atom": 9.7, "centre_eV": -2.89, "lower_mark_eV": -4.4, "upper_mark_eV": -1.5}, "Mn 3d": {"electrons_per_atom": 5.5, "centre_eV": -2.91, "lower_mark_eV": -4.7, "upper_mark_eV": -0.8}, "W 5d": {"electrons_per_atom": 5.0, "centre_eV": -4.34, "lower_mark_eV": null, "upper_mark_eV": -1.9}, "Se 4p": {"electrons_per_atom": 4.6, "centre_eV": -3.82, "lower_mark_eV": -5.9, "upper_mark_eV": -1.0}}, "states_at_the_fermi_level_per_eV_per_atom": 0.23, "mean_states_per_eV_per_atom_in_ranges_from_the_fermi_level": {"−1.5 to 0 eV": 0.55, "−0.3 to 0 eV": 0.22, "0 to 0.3 eV": 0.31, "0 to 1.5 eV": 0.45}, "shares_at_the_fermi_level_percent": {"Se 4p": 55, "Cu 3d": 20, "Mn 3d": 15, "W 5d": 3, "the rest": 6}, "states_at_the_fermi_level_per_eV_per_atom_of_its_element": {"Cu 3d": 0.12, "Mn 3d": 0.55, "W 5d": 0.11, "Se 4p": 0.25}}, "ground_state": {"method": "r²SCAN", "program": "our DFT code", "energy_above_hull_meV_per_atom": 10, "magnetic_order": "ferromagnetic"}, "notes_on_the_results": {"notes": ["Part of W 5d lies far down, among the s bands, which pull its lower mark down to −8.4 eV, so that isn't given as a value.", "Within 1.5 eV of the Fermi level the density of states, per eV and atom and averaged over about 0.1 eV, is highest (0.90) at −0.80 eV. Within 1.5 eV of the Fermi level it is lowest (0.051) at +0.55 eV.", "The remaining notes are on the crystal's structure and ground state.", "The Mn ions lie on a symmetry axis and, by a rough count from the net moment, may have their d level partly filled. Uniform strains that split it led to no clearly lower state, but no run started from a Jahn–Teller distortion that alternates from ion to ion. So r²SCAN could have missed a gap that needs such a distortion, or an order of the orbitals or charges."]}, "run_times": {"this_property": ["Our DFT code, r²SCAN single point with density of states (16 atoms, 175 k-points, 972-point k-mesh for the density of states, spin-polarised): 3.0 min on 16 vCPUs (AMD EPYC)."]}}